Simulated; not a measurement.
{"formula": "Cd2Zn2TeSe3", "space_group": "C2", "property": "surface energy and band edges", "of": {"face": "(1 1 -1)", "terminations": ["CdSe, with ZnSe at 0.21 Å beneath it as cut", "Te, with CdZn at 0.12 Å beneath it as cut"]}, "method": {"name": "r²SCAN+rVV10 on a slab, with HSE06 for the band edges that are marked so", "program": "dft", "known_error": "In our tests on ten faces, ionisation energies were on average 0.4 eV off in HSE06 and 0.8 in r²SCAN, and up to 1.1 and 1.7 too low (MgO), and seven faces' affinities 0.3 and 0.4 eV off on average, and up to 0.9 and 1.2; the surface energy is untested."}, "notes": ["The cut breaks 4.0 Cd–Se (2.64 to 2.66 Å), 2.0 Zn–Se (2.46 Å) and 2.0 Zn–Te (2.61 Å) bonds per nm², for the two new faces together.", "The slab's two sides differ, so its energy and stress are their means, and any pair of numbers is in the order of the terminations.", "The slab is bare and stoichiometric. A learned potential (PET-OMat) chose its cut and starting positions, from which r²SCAN+rVV10 relaxed it, with its middle held. A reconstruction may have been missed.", "The remaining notes are on the crystal's structure and ground state.", "The gap in r²SCAN+rVV10 is typically 20 to 30% too narrow, by our tests.", "With spin–orbit coupling a gap in r²SCAN+rVV10 is usually too narrow, so it needn't be nearer the real one than the gap without."], "values": {"mean_surface_energy_J_per_m2": 0.47, "ionisation_energy_eV": [5.73, 5.8], "electron_affinity_eV": [4.46, 4.53], "ionisation_energy_hse06_eV": [6.01, 6.08], "electron_affinity_hse06_eV": [4.23, 4.31], "mean_tensile_surface_stress_averaged_over_directions_N_per_m": 0.3, "outer_atoms_move_out_from_slab_middle_A": [{"Se": 0.13, "Cd": -0.49}, {"Te": 0.29}]}, "structure": {"cell": {"a": 13.194, "b": 6.001, "c": 6.009, "beta": 116.52}, "sites": [["Cd", "4c", 0.1294, 0, 0.869], ["Zn", "4c", 0.1299, 0.5229, 0.3917], ["Te", "2a", 0, 0.2897, 0], ["Se", "2b", 0, 0.7364, 0.5], ["Se", "4c", 0.2499, 0.2645, 0.7224]], "relaxed_in": "r²SCAN+rVV10", "starting_structure": "a calculated one from the Open Quantum Materials Database", "slab": {"atoms": 40, "thickness_A": 21.2, "surface_cell": {"a": 7.25, "b": 7.3, "gamma": 108.5}}}, "ground_state": {"method": "r²SCAN+rVV10", "program": "dft", "energy_above_hull_meV_per_atom": 25, "magnetic_order": "none"}, "notes_on_the_results": {"notes": ["The values leave out spin–orbit coupling, which takes the crystal's gap from 1.27 to 1.13 eV, and can move both band edges.", "Another cut of this face gives 0.47 J/m², as the mean of its two sides."]}, "run_times": {"this_property": ["The learned potential PET-OMat, first guess at the structure, which DFT may not use (8 atoms): 9 s on 4 vCPUs (AMD EPYC).", "The learned potential PET-OMat, screening and relaxations of candidate slabs, 3 runs (at most 128 atoms): from 69 s (1 face) to 4.3 min (15 faces) on 16 vCPUs (AMD EPYC), summing to 6.7 min.", "r²SCAN+rVV10 relaxation in a fixed cell, 8 runs (cell with vacuum): from 24 s (24 atoms, 9 k-points, 4 steps) to 61 s (40 atoms, 9 k-points, 6 steps) on 16 vCPUs (AMD EPYC), summing to 5.1 min.", "r²SCAN+rVV10 single point, 10 runs (cell with vacuum): from 16 s (24 atoms, 9 k-points) to 73 s (64 atoms, 8 k-points) on 16 vCPUs (AMD EPYC), summing to 5.9 min.", "r²SCAN+rVV10 single point, 7 runs: from 11 s (8 atoms, 96 k-points) to 40 s (40 atoms, 2 k-points, cell with vacuum) on 4 vCPUs (AMD EPYC), summing to 2.9 min.", "r²SCAN+rVV10 single point with band energies, 4 runs (cell with vacuum): from 62 s (40 atoms, 9 k-points, bands at 20 k-points) to 2.6 min (64 atoms, 8 k-points, bands at 14 k-points) on 16 vCPUs (AMD EPYC), summing to 7.3 min.", "r²SCAN+rVV10 single point with band energies, 2 runs (8 atoms, bands at 1 k-point): 8 s (32 k-points) and 11 s (75 k-points) on 4 vCPUs (AMD EPYC).", "HSE06 single point (8 atoms, 75 k-points): 14 s on 16 vCPUs (AMD EPYC).", "HSE06 single point, 4 runs (cell with vacuum): from 43 s (24 atoms, 4 k-points) to 3.2 min (40 atoms, 2 k-points) on 16 vCPUs (AMD EPYC), summing to 5.8 min.", "Together these used 8.5 vCPU-hours.", "These runs were for 4 cuts of its faces together."]}}